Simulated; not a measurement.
{"formula": "MnIBr2", "space_group": "Cm", "property": "Bader charges", "method": {"name": "r²SCAN+U+rVV10 (U = 1.7 eV on Mn), with Bader's analysis of the density", "program": "our DFT code", "known_error": "In our tests on over 100 crystals, our DFT code's and VASP's mean charges of an element differed by 0.01 e in the median, and by about 0.3 e at most, in perchlorates, where our DFT code's match a calculation with all the electrons."}, "notes": ["A Bader charge is not an oxidation state: in a salt it's usually smaller, and in an alloy it also counts how the atoms share the space.", "Our own script averages the atoms' charges, and gives any maximum of the density on a bond between two like atoms of a non-metal or metalloid to those atoms.", "Electrons between the atoms, as in an electride, count as an atom's unless the density has a maximum there.", "The values leave out spin–orbit coupling.", "The remaining notes are on the crystal's structure and ground state.", "r²SCAN+U+rVV10 can choose the wrong magnetic order, or give one to a crystal that really has none."], "caution": "The crystal's structure or ground state is in some doubt; see the notes after the results.", "values": {"mean_charges_e": {"Mn": 1.33, "I": -0.24, "Br": -0.55}, "mean_basin_volumes_Å3": {"Mn": 11.4, "I": 40.2, "Br": 34.4}}, "structure": {"cell": {"a": 6.594, "b": 11.429, "c": 6.408, "beta": 94.43}, "sites": [["Mn", "4b", 0, 0.1613, 0], ["I", "4b", 0.149, 0.3314, 0.7284], ["Br", "2a", 0.1368, 0, 0.7589], ["Br", "2a", 0.8551, 0, 0.2251], ["Br", "4b", 0.3332, 0.1749, 0.2213]], "relaxed_in": "r²SCAN+U+rVV10 (U = 1.7 eV on Mn)", "starting_structure": "a calculated one from the Alexandria database"}, "ground_state": {"method": "r²SCAN+U+rVV10", "program": "our DFT code", "energy_above_hull_meV_per_atom": 184, "magnetic_order": "ferromagnetic"}, "notes_on_the_results": {"notes": ["The remaining notes are on the crystal's structure and ground state.", "The crystal comes out as a metal with its U, which suits insulators: a U favours moments, and an order of charges or orbitals that would open a gap can be missed."]}, "run_times": {"this_property": ["Our DFT code, r²SCAN+U+rVV10 single point with Bader charges (8 atoms, 448 k-points, spin-polarised): 2.2 min on 16 vCPUs (Intel Xeon)."]}}